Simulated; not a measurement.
{"formula": "FeIrAs6", "space_group": "C2/m", "property": "band gap", "method": {"name": "HSE06, without phonons or spin–orbit coupling", "program": "dft", "known_error": "In our tests HSE06 closed several narrow gaps, of up to 0.3 eV, and an optical one of 0.75 eV. A zero can also be false where the real crystal has a lower symmetry."}, "notes": ["The run keeps the crystal's symmetry, so it could miss a gap that needs orbitals or charges to order.", "The remaining notes are on the crystal's structure and ground state.", "r²SCAN puts the magnetic metals Cr, Fe and Co too low in energy beside many of their compounds, so one that has been made can seem unstable, most of all where that element is among its competing phases.", "r²SCAN can give a metal moments that are too large, or that the real one lacks, and can choose the wrong order."], "caution": "The crystal's structure or ground state is in some doubt; see the notes after the results.", "structure": {"cell": {"a": 11.902, "b": 8.419, "c": 8.417, "beta": 135.02}, "sites": [["Fe", "4e", 0.25, 0.25, 0], ["Ir", "4f", 0.25, 0.25, 0.5], ["As", "4i", 0.1428, 0, 0.2955], ["As", "4i", 0.1517, 0, 0.9983], ["As", "8j", 0.0056, 0.3468, 0.6531], ["As", "8j", 0.1534, 0.3528, 0.1479]], "relaxed_in": "r²SCAN", "starting_structure": "a guess, made by putting other elements into another crystal's structure, and relaxing or resizing it with learned potentials"}, "values": {"band_gap_eV": 0.0}, "ground_state": {"method": "r²SCAN", "program": "dft", "energy_above_hull_meV_per_atom": 14, "band_gap_eV": 0.0, "band_gap_with_spin_orbit_eV": 0.0, "magnetic_order": "antiferromagnetic"}, "notes_on_the_results": {"notes": ["The bands touch, cross or nearly do, so any gap is under 0.05 eV.", "The band edges aren't followed once the gap has closed, so how far the bands overlap or have crossed is unknown.", "The remaining notes are on the crystal's structure and ground state.", "The ground state's bands, in r²SCAN, touch or overlap only slightly, and that functional can close a real gap."]}, "run_times": {"this_property": ["HSE06 single point with band energies, 3 runs (32 atoms, 16 k-points, spin-polarised): from 5.1 min (bands at 9 k-points) to 9.3 min (bands at 20 k-points) on 32 vCPUs (Intel Xeon), summing to 23 min.", "HSE06 single point (32 atoms, 16 k-points, spin-polarised): 4.1 min on 32 vCPUs (Intel Xeon).", "Together these used 15 vCPU-hours."]}}